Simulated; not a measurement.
{"formula": "Sr4HfTi3O12", "space_group": "Cmmm", "property": "spin–orbit splittings at the band edges", "method": {"name": "r²SCAN with spin–orbit coupling", "program": "dft", "known_error": "In our tests on 11 semiconductors with no atom heavier than tellurium, r²SCAN's split-off energies were typically 5% under the measured ones (in Carrier and Wei, arXiv:cond-mat/0403409), while its gaps are usually too narrow, and its spin splittings have had only one test against measurement (Sakano et al., arXiv:1205.3005)."}, "notes": ["The bands, and so the gap, were made self-consistent with spin–orbit coupling, with no atom moved.", "The crystal has an inversion, which with time reversal keeps every level twofold, so no band's spins are split.", "Coordinates of k are in the reciprocal axes of the conventional cell.", "The remaining notes are on the crystal's structure and ground state.", "The gap in r²SCAN is typically 20 to 30% too narrow, by our tests."], "structure": {"cell": {"a": 7.921, "b": 15.817, "c": 3.978}, "sites": [["Sr", "8p", 0.2419, 0.1278, 0], ["Hf", "2c", 0.5, 0, 0.5], ["Ti", "2d", 0, 0, 0.5], ["Ti", "4j", 0, 0.2493, 0.5], ["O", "2a", 0, 0, 0], ["O", "2b", 0.5, 0, 0], ["O", "4f", 0.25, 0.25, 0.5], ["O", "4h", 0.2417, 0, 0.5], ["O", "4i", 0, 0.2466, 0], ["O", "4j", 0, 0.1249, 0.5], ["O", "4j", 0, 0.3696, 0.5]], "relaxed_in": "r²SCAN", "starting_structure": "a calculated one from the Materials Project"}, "values": {"r²SCAN_gap_without_the_coupling_eV": 2.3, "r²SCAN_gap_with_the_coupling_eV": 2.29, "valence_top_at": "zone-boundary point k = (0, 1, 0.5)", "conduction_bottom_at": "Γ", "valence_spin_splitting_meV": 0, "valence_spin_splitting_coefficient_α_eV_Å": 0, "conduction_spin_splitting_meV": 0, "conduction_spin_splitting_coefficient_α_eV_Å": 0}, "ground_state": {"method": "r²SCAN", "program": "dft", "energy_above_hull_meV_per_atom": 22, "magnetic_order": "none"}, "notes_on_the_results": {"notes": ["Without the coupling, the conduction edge at Γ has three levels within 280 meV. With it, the second pair of levels there lies 241 meV higher than the first, and the third 286 meV higher. The closest fit to one threefold level has a split-off energy of 43 meV. That doesn't count as a value, since unrelated levels can fit so small an energy by chance.", "Without the coupling, the valence edge isn't a threefold level that lies clear of the other bands, so it gets no split-off energy."]}, "run_times": {"this_property": ["r²SCAN+SOC single point with band energies (20 atoms, 32 k-points, with a search for the band edges over many further k-points): 24 s on 16 vCPUs (AMD EPYC)."]}}